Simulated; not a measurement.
{"material": "amorphous Ti₇₁Ta₂₉ oxide", "family": "optical oxide films and glasses", "design": {"base": "Ti", "second": "Ta", "second_percent": 29, "third": null, "third_percent": 0, "fourth": null, "fourth_percent": 0}, "nominal_atomic_percent": {"O": 68.2, "Ta": 9.22, "Ti": 22.58}, "method": "One cell of this glass, which learned potentials quenched from the melt and DFT then relaxed. One cell's values scatter about the glass's. Springs kept the hot anions from pairing. So fast a quench leaves more disorder than a real glass has, and the composition may really crystallise or unmix. VASP then calculated the cells in r²SCAN+rVV10 at one k-point, without spin. A cell counts as relaxed if no force is over 0.15 eV/Å. A learned potential proposes how the ions follow a strain or a field, and directions in which it slides are pinned. That can leave one cell's modulus a fifth too high. The moduli are Voigt's averages, an upper bound. Neighbours are counted within 1.32 times the cation's usual distance to its three nearest anions, and their means are over the cations. The mean bond length averages each kind of bond's median. The formation energy is from the elements' crystals and molecules, whose runs had their own cutoff and k-meshes, with no correction. The electrons' responses are plain r²SCAN's. The spectrum is of independent electrons on a finer mesh, with the empty bands raised by HSE06's shift. Tauc's line is fitted where α is 30,000 to 200,000 per cm, and no gap is given where it ends well below the cells' lowest transitions. The index is at 633 nm, from ε∞ in a finite field, with that spectrum's dispersion.", "check_against_measurements": {"summary": "Against measurements on dense films and bulk glasses of oxides and oxynitrides, this method's mean error, and its root-mean-square error in a change, were: density 1% low and 5% (45 cases); Young's modulus 18% low and 21% (29 cases); index 1% high and 3% (34 cases); dielectric constant κ 3% low and 37% (76 cases); Tauc gap 13% low and 23% (31 cases, and 1 with no value). Over amorphous materials of all sorts, they were 1% high and 2% for 50 bond lengths, and 1% high and 13% for 53 coordination numbers. No formation energy or thermal conductivity was compared.", "properties": {"density": {"bar": "met", "least_change_taken_as_resolved": "12%"}, "Young's modulus": {"bar": "missed, with an error in a change of 21% (23% among films), against a bar of 11% and 64% for predicting no change", "least_change_taken_as_resolved": "26%"}, "refractive index": {"bar": "missed, with an error in a change of 4.1% among films, against a bar of 3.5% and 19% for predicting no change", "least_change_taken_as_resolved": "7%"}, "dielectric constant κ": {"bar": "missed, with an error in a change of 37% (45% among films), against a bar of 15% and 90% for predicting no change", "least_change_taken_as_resolved": "57%"}, "Tauc gap": {"bar": "missed, with an error in a change of 23%, against a bar of 9% and 39% for predicting no change", "least_change_taken_as_resolved": "26%"}, "mean bond length": {"bar": "missed, with an error in a change of 2.7% among films, against a bar of 2% and 22% for predicting no change", "least_change_taken_as_resolved": "4%"}, "mean coordination number": {"bar": "missed, with an error in a change of 13% (15% among films), against a bar of 10% and 69% for predicting no change", "least_change_taken_as_resolved": "17%"}}}, "atoms_in_the_cell": {"O": 66, "Ta": 8, "Ti": 23}, "density_g_per_cm3": 5.138, "youngs_modulus_gpa": 111.711, "mean_coordination": 5.677, "mean_bond_length_angstrom": 1.94, "formation_energy_ev_per_atom": -3.214, "static_dielectric_constant": 25.733, "refractive_index": 2.329, "tauc_gap_ev": 4.125, "bulk_modulus_gpa": 98.969, "shear_modulus_gpa": 42.577, "electronic_dielectric_constant": 5.121, "hse06_gap_between_levels_at_gamma_ev": 4.055, "failures": [], "structure_from_the_learned_potential": {"cubic_cell_side_angstrom": 10.522, "positions_angstrom": {"O": [[4.025, 3.484, 1.733], [9.794, 5.631, 7.947], [6.257, 9.702, 1.399], [2.164, 1.816, 2.847], [0.841, 3.452, 8.311], [1.704, 0.61, 0.319], [7.58, 6.033, 9.091], [5.05, 6.385, 6.811], [1.306, 4.917, 2.954], [1.777, 6.439, 8.318], [9.119, 7.97, 10.181], [6.353, 0.615, 4.173], [9.431, 1.136, 6.349], [9.046, 0.201, 0.732], [7.833, 10.02, 9.157], [7.803, 2.463, 1.589], [7.696, 7.664, 7.268], [6.446, 1.671, 8.897], [6.704, 6.699, 4.623], [8.545, 2.916, 8.42], [3.393, 10.335, 2.336], [3.295, 8.194, 5.933], [5.086, 8.429, 3.301], [4.518, 5.977, 1.804], [2.247, 5.408, 0.36], [10.202, 0.838, 8.614], [2.22, 2.999, 0.269], [4.608, 10.465, 7.658], [0.04, 2.962, 2.653], [0.341, 7.303, 2.892], [8.052, 4.789, 6.181], [5.511, 4.339, 5.074], [9.445, 7.509, 4.862], [1.145, 7.847, 0.362], [7.946, 2.782, 4.474], [9.044, 5.241, 3.67], [6.897, 7.373, 0.833], [3.974, 3.375, 8.936], [3.947, 0.122, 4.764], [2.105, 1.281, 8.107], [5.176, 1.45, 1.857], [6.126, 4.475, 7.935], [9.361, 0.644, 3.351], [4.355, 6.058, 9.54], [2.731, 8.633, 8.613], [3.826, 6.207, 4.245], [7.109, 0.759, 6.552], [8.95, 8.595, 2.052], [5.929, 8.941, 5.77], [2.883, 4.628, 6.816], [1.074, 6.617, 5.856], [3.178, 3.634, 4.273], [10.254, 2.721, 0.261], [4.782, 2.247, 6.666], [5.627, 8.322, 8.928], [8.314, 9.554, 4.752], [1.294, 9.832, 6.285], [3.883, 8.325, 0.333], [1.413, 1.665, 5.217], [0.992, 9.665, 3.673], [4.177, 0.649, 10.086], [6.279, 4.367, 2.869], [10.426, 8.29, 7.756], [10.083, 5.496, 0.782], [0.478, 4.25, 5.426], [5.839, 4.039, 0.087]], "Ta": [[1.025, 4.865, 7.209], [2.575, 7.056, 9.989], [3.22, 1.446, 1.258], [4.699, 4.153, 6.734], [0.761, 4.124, 1.213], [1.686, 8.068, 6.927], [5.277, 7.652, 1.552], [8.22, 1.053, 8.113]], "Ti": [[6.121, 3.11, 1.562], [0.037, 6.039, 4.212], [1.025, 1.735, 9.582], [7.674, 7.942, 5.472], [4.014, 4.36, 10.493], [5.402, 0.153, 5.906], [10.121, 7.311, 1.156], [8.062, 4.566, 7.955], [4.276, 9.48, 9.177], [4.402, 4.722, 3.395], [9.364, 1.687, 1.725], [9.085, 7.333, 8.425], [2.264, 0.316, 4.013], [9.77, 9.027, 3.633], [8.237, 1.047, 4.817], [4.767, 7.406, 5.185], [1.438, 3.264, 4.09], [0.788, 0.918, 6.876], [7.927, 9.345, 0.402], [5.305, 10.375, 2.87], [4.747, 1.713, 8.534], [5.904, 6.574, 8.462], [7.518, 4.569, 4.456]]}}, "structure_relaxed_by_dft": {"cubic_cell_side_angstrom": 10.522, "positions_angstrom": {"O": [[4.028, 3.478, 1.718], [9.787, 5.638, 7.942], [6.215, 9.692, 1.36], [2.18, 1.813, 2.848], [0.831, 3.424, 8.28], [1.696, 0.602, 0.334], [7.579, 6.015, 9.121], [5.032, 6.384, 6.808], [1.327, 4.908, 2.923], [1.767, 6.447, 8.305], [9.111, 7.974, 10.187], [6.375, 0.598, 4.169], [9.441, 1.157, 6.363], [8.984, 0.216, 0.736], [7.842, 9.996, 9.13], [7.825, 2.501, 1.601], [7.658, 7.603, 7.275], [6.446, 1.658, 8.91], [6.706, 6.696, 4.623], [8.542, 2.917, 8.45], [3.403, 10.33, 2.332], [3.281, 8.22, 5.917], [5.112, 8.437, 3.306], [4.488, 5.97, 1.773], [2.228, 5.386, 0.314], [10.205, 0.843, 8.623], [2.233, 2.986, 0.268], [4.626, 10.45, 7.664], [0.036, 2.961, 2.66], [0.337, 7.309, 2.895], [8.032, 4.767, 6.187], [5.506, 4.334, 5.072], [9.433, 7.501, 4.868], [1.136, 7.849, 0.346], [7.943, 2.783, 4.456], [9.042, 5.244, 3.671], [6.917, 7.357, 0.873], [3.981, 3.379, 8.923], [3.974, 0.149, 4.749], [2.124, 1.27, 8.122], [5.192, 1.455, 1.864], [6.125, 4.489, 7.935], [9.364, 0.632, 3.352], [4.347, 6.06, 9.528], [2.753, 8.63, 8.611], [3.841, 6.221, 4.234], [7.114, 0.772, 6.548], [8.954, 8.622, 2.056], [5.931, 8.939, 5.78], [2.874, 4.622, 6.812], [1.075, 6.629, 5.845], [3.169, 3.641, 4.272], [10.268, 2.716, 0.27], [4.795, 2.24, 6.664], [5.652, 8.318, 8.961], [8.338, 9.56, 4.797], [1.278, 9.844, 6.312], [3.88, 8.317, 0.335], [1.425, 1.656, 5.207], [0.996, 9.66, 3.698], [4.177, 0.655, 10.092], [6.263, 4.378, 2.865], [10.407, 8.287, 7.748], [10.078, 5.51, 0.787], [0.475, 4.256, 5.412], [5.843, 4.044, 0.076]], "Ta": [[1.013, 4.864, 7.198], [2.579, 7.062, 9.982], [3.23, 1.453, 1.246], [4.692, 4.158, 6.733], [0.765, 4.142, 1.2], [1.682, 8.076, 6.942], [5.281, 7.651, 1.561], [8.231, 1.052, 8.116]], "Ti": [[6.137, 3.121, 1.556], [0.028, 6.049, 4.22], [1.03, 1.729, 9.59], [7.672, 7.935, 5.477], [4.016, 4.367, 10.485], [5.417, 0.162, 5.912], [10.12, 7.325, 1.164], [8.067, 4.563, 7.963], [4.299, 9.48, 9.196], [4.382, 4.724, 3.39], [9.372, 1.686, 1.729], [9.068, 7.337, 8.435], [2.285, 0.311, 4.002], [9.771, 9.043, 3.643], [8.245, 1.044, 4.823], [4.759, 7.418, 5.204], [1.419, 3.245, 4.074], [0.802, 0.945, 6.881], [7.894, 9.334, 0.398], [5.3, 10.381, 2.877], [4.751, 1.713, 8.525], [5.926, 6.571, 8.456], [7.511, 4.563, 4.451]]}}, "run_times": ["melt and quench on the learned potential PET-MAD-S 1.6 (with VASP's single points, to correct its pressure), 4 runs (97 to 104 atoms): 7,814 to 9,356 s each on 4 vCPUs (AMD EPYC).", "r²SCAN+rVV10 relaxation in VASP, 6 runs (97 to 104 atoms): 406 to 6,473 s each on 16 vCPUs (AMD EPYC, Intel Xeon).", "r²SCAN response to a field in VASP, 4 runs (97 to 104 atoms): 1,071 to 2,686 s each on 16 vCPUs (AMD EPYC, Intel Xeon).", "r²SCAN+rVV10 force constants in VASP, 4 runs (97 to 104 atoms): 723 to 1,175 s each on 16 vCPUs (AMD EPYC, Intel Xeon).", "r²SCAN+rVV10 elastic constants in VASP, 6 runs (97 to 104 atoms): 631 to 3,442 s each on 16 vCPUs (AMD EPYC, Intel Xeon).", "HSE06 levels in VASP, 4 runs (97 to 104 atoms): 203 to 495 s each on 16 vCPUs (AMD EPYC, Intel Xeon).", "r²SCAN optical spectrum in VASP, 4 runs (97 to 104 atoms): 633 to 1,307 s each on 16 vCPUs (AMD EPYC, Intel Xeon).", "melt and quench on the learned potential PET-MAD-S 1.6, 2 runs (97 to 104 atoms): 4,672 to 5,036 s each on 4 vCPUs (Intel Xeon)."]}